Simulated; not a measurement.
{"formula": "La6Au2NS", "space_group": "P2_1/c", "property": "Bader charges", "method": {"name": "r²SCAN+rVV10, with Bader's analysis of the density", "program": "our DFT code", "known_error": "In our tests on over 100 crystals, our DFT code's and VASP's mean charges of an element differed by 0.01 e in the median, and by about 0.3 e at most, in perchlorates, where our DFT code's match a calculation with all the electrons."}, "notes": ["A Bader charge is not an oxidation state: in a salt it's usually smaller, and in an alloy it also counts how the atoms share the space.", "Our own script averages the atoms' charges, and gives any maximum of the density on a bond between two like atoms of a non-metal or metalloid to those atoms.", "Electrons between the atoms, as in an electride, count as an atom's unless the density has a maximum there.", "The values leave out spin–orbit coupling."], "caution": "The crystal's structure or ground state is in some doubt; see the notes after the results.", "values": {"mean_charges_e": {"La": 1.25, "Au": -2.07, "N": -1.84, "S": -1.5}, "mean_basin_volumes_Å3": {"La": 26.5, "Au": 38.1, "N": 15.6, "S": 26.1}}, "structure": {"cell": {"a": 6.95, "b": 7.584, "c": 12.473, "beta": 122.55}, "sites": [["La", "4e", 0.1082, 0.2102, 0.4396], ["La", "4e", 0.2438, 0.6737, 0.4409], ["La", "4e", 0.3633, 0.0307, 0.2362], ["Au", "4e", 0.1888, 0.094, 0.7396], ["N", "2a", 0, 0, 0], ["S", "2d", 0.5, 0, 0.5]], "relaxed_in": "r²SCAN+rVV10", "starting_structure": "a calculated one from the Alexandria database"}, "ground_state": {"method": "r²SCAN+rVV10", "program": "our DFT code", "energy_above_hull_meV_per_atom": 36, "magnetic_order": "ferromagnetic", "kind_of_order_is_decided_in_this_method": false}, "notes_on_the_results": {"notes": ["The remaining notes are on the crystal's structure and ground state.", "The magnetic order is undecided, since the lowest states are too close to rank with confidence. DFT often gives a metal weak moments that the real one lacks, so this one's may not be real."]}, "run_times": {"this_property": ["Our DFT code, r²SCAN+rVV10 single point with Bader charges (20 atoms, 168 k-points, spin-polarised): 4.6 min on 16 vCPUs (Intel Xeon)."]}}